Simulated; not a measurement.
{"material": "amorphous Nb₇₈Si₁₅Ti₇ oxide", "nominal_atomic_percent": {"Nb": 23.01, "O": 70.5, "Si": 4.42, "Ti": 2.06}, "how_its_cells_were_made": "The learned potential PET-MAD-S 1.6 cooled 6 melts of about 100 atoms (starting temperature 3400 to 3600 K) at 74 to 79 K/ps, with its pressure corrected to DFT's, to 45% of their starting temperature, and then to 300 K in a few ps. VASP, in r²SCAN+rVV10 without spin, then relaxed each glass's atoms and volume at 0 K. Springs kept the hot anions from pairing. So fast a quench leaves more disorder than a real glass has, and the composition may really crystallise or unmix.", "cell": "Number 4 of 6. One cell's values scatter about the glass's.", "atoms_in_the_cell": {"Nb": 22, "O": 69, "Si": 5, "Ti": 2}, "structure": {"method": "A learned potential's quench, last relaxed in r²SCAN+rVV10 by our DFT code.", "cubic_cell_side_angstrom": 11.303, "positions_angstrom": {"Nb": [[8.19, 7.29, 1.54], [4.96, 10.59, 8.26], [2.22, 3.74, 4.52], [8.68, 1.09, 9.89], [6.5, 4.55, 1.11], [3.95, 6.58, 2.75], [7.07, 1.82, 3.57], [5.32, 10.14, 3.02], [3.18, 11.02, 0.46], [8.3, 5.93, 4.53], [5.09, 2.22, 6.54], [5.23, 2.04, 10.49], [0.5, 6.93, 4.1], [8.66, 0.67, 6.82], [5.22, 5.31, 5.95], [10.08, 3.88, 2.87], [9.35, 9.75, 0.14], [7.94, 8.93, 5.27], [1.97, 9.34, 6.51], [11.03, 7.15, 9.98], [0.28, 10.97, 9.28], [10.92, 6.51, 7.1]], "O": [[7.76, 1.52, 8.21], [9.37, 4.33, 4.82], [4.9, 11.25, 9.96], [10.68, 9.16, 10.1], [6.38, 9.55, 4.69], [0.66, 9.73, 7.92], [6.73, 4.96, 4.79], [1.66, 10.98, 10.51], [3.26, 10.4, 7.72], [5.04, 2.35, 8.77], [5.4, 5.43, 2.4], [0.19, 3.23, 3.91], [2.46, 1.91, 4.09], [3.34, 1.72, 7.03], [1.23, 2.87, 6.32], [6.87, 0.16, 2.9], [8.85, 2.46, 3.04], [7.08, 1.64, 10.81], [6.47, 2.98, 2.16], [0.89, 6.61, 8.54], [4.09, 11.01, 3.94], [3.16, 7.96, 7.09], [1.31, 7.4, 10.97], [5.05, 6.22, 7.59], [3.3, 9.13, 0.01], [9.83, 0.22, 8.42], [9.66, 7.64, 0.36], [10.4, 5.39, 10.35], [5.76, 0.4, 6.96], [2.13, 7.12, 3.32], [1.57, 0.14, 6.0], [2.26, 9.53, 4.72], [3.63, 1.58, 0.12], [1.0, 5.26, 5.25], [1.05, 1.16, 8.37], [10.83, 5.77, 3.01], [3.46, 6.64, 0.91], [11.11, 8.55, 3.36], [8.15, 7.65, 3.5], [9.89, 6.83, 5.39], [7.84, 1.32, 5.3], [2.29, 11.1, 2.04], [7.44, 7.18, 5.86], [7.77, 9.06, 1.26], [10.5, 3.72, 1.04], [10.26, 0.24, 10.84], [8.14, 4.36, 0.09], [4.93, 10.74, 1.32], [10.03, 10.33, 1.79], [9.81, 7.29, 8.34], [3.62, 7.16, 9.61], [10.46, 4.69, 7.23], [0.73, 7.81, 6.01], [6.07, 3.71, 6.9], [8.33, 5.31, 2.57], [4.78, 8.29, 2.78], [5.51, 2.1, 4.69], [2.92, 4.67, 3.18], [0.26, 11.19, 3.72], [4.41, 6.42, 4.75], [10.1, 1.88, 6.36], [8.23, 10.08, 6.77], [6.83, 6.54, 0.63], [3.83, 3.97, 5.73], [5.32, 3.9, 11.14], [9.64, 2.76, 10.04], [9.25, 10.03, 4.35], [8.05, 10.54, 10.36], [5.37, 8.74, 8.3]], "Si": [[10.5, 10.05, 3.32], [9.67, 4.07, 10.98], [4.27, 7.52, 8.18], [1.76, 1.45, 6.95], [2.94, 7.6, 11.01]], "Ti": [[10.77, 3.47, 5.89], [2.06, 0.06, 3.98]]}}, "density": {"method": "The volume that VASP's r²SCAN+rVV10 gave after the learned potential's quench.", "known_error": "It was 4% from the measured density (root mean square) in 45 oxide glasses and dense films.", "g_per_cm3": 3.89}, "thermal_conductivity": {"method": "Calculated by the harmonic theory of Allen and Feldman, in r²SCAN+rVV10 without spin, by our plane-wave PAW DFT code. That relaxed the cell's atoms again at its volume, to 0.003 eV/Å, and found its force constants by perturbation theory, at 500 eV and Γ. They were interpolated to 4×4×4 wavevectors, with the long-ranged forces of the Born charges. A mode's diffusivity sums its couplings to the others by the heat flux, and we gave that sum's delta function a Gaussian's standard deviation of 1.2 meV, which is four spacings of the lower half of the modes. The modes have Bose–Einstein statistics, and the structure is frozen at every temperature. Anharmonicity, the long free paths of sound waves, any electrons' heat and a film's interfaces are left out.", "known_error": "It usually reads low, and it failed its check on films. For about 55 bulk oxide glasses at room temperature, it gave a median 0.8 of the measured value, and 0.65 to 1.1 for eight in ten. About a quarter of those were measured as diffusivities, which we multiplied by our own heat capacities. For 19 oxide and nitride films the median was 0.8 too, but that range was 0.5 to 1.6, and it predicted the changes between one laboratory's films no better than assuming none. In–Zn and In–Ga–Zn oxides read 0.45 to 0.75, and no oxide of Hf or Zr could be checked. Other temperatures are nearly unchecked, and the cold values can be much lower still, as Si₃N₄'s was at 100 K.", "cautions": ["Some of these results are doubtful; see the notes after them."], "at_300_k_w_per_m_k": 0.789, "along_x_y_and_z_at_300_k_w_per_m_k": [0.712, 0.859, 0.796], "by_temperature_w_per_m_k": {"100 K": 0.401, "150 K": 0.55, "200 K": 0.655, "250 K": 0.732, "300 K": 0.789, "400 K": 0.865, "500 K": 0.91, "600 K": 0.938}, "notes_on_the_results": {"cautions": ["In this cell, some interpolated modes away from Γ are imaginary, and are left out."]}}, "dielectric_response": {"method": "Perturbation theory in r²SCAN+rVV10 by our DFT code, on a shifted 2×2×2 mesh, with the ions' part from the harmonic modes at Γ. One soft mode can dominate that part in a cell.", "known_error": "These weren't themselves checked against measurements. In 356 oxide cells both constants were a median 2% above those of a method in VASP, whose static constant erred by about 25% against measured oxides. That one was 1.6 to 1.8 times too high for five of nine films with much La or Zr, and only 0.4 to 0.6 of the four highest measured constants, those of Nb₂O₅, SrTa₂O₆, LaLuO₃ and a bismuth borate.", "electronic_dielectric_constant": 4.08, "static_dielectric_constant": 19.2, "mean_born_charges_e": {"Nb": 6.06, "O": -2.41, "Si": 4.37, "Ti": 5.48}}, "run_times": ["r²SCAN+rVV10 relaxation, perturbation theory with a field and Allen–Feldman sums in our DFT code (98 atoms): 561 s on 16 vCPUs (AMD EPYC)."]}